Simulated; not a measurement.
{"formula": "Ta2VSe4", "space_group": "C2/m", "property": "relaxed structure and formation energy", "method": {"name": "r²SCAN", "program": "dft", "known_error": "On magnetic metals in our tests, it missed measured formation enthalpies by 0.08 eV per atom and volumes by 2% on average. Its competing phases and elements may have used any of our builds. Put on one zero, their energies agreed within 0.13 meV per atom in nine of ten, but about one magnetic run in fifty ended in another state."}, "notes": ["A learned potential took the relaxation's first steps, and DFT finished it. No distortion of lower symmetry was looked for, except any that an order of spins or orbitals brings, so the crystal may be unstable against one.", "The values with spin–orbit coupling rest on a further run, with no atom moved and the spins started along c. All the others leave it out.", "The hull is built from a list of measured and predicted phases of these elements, in the same method. Most of those were relaxed by a learned potential and then loosely by DFT, which in a few left the potential's cell as it was.", "In our tests the cohesive energies of 22 transition metals missed by 0.4 eV per atom on average, and a compound carries its elements' errors in proportion.", "The states at the Fermi level are averaged over about 0.1 eV.", "A label such as Se1 counts that element's sites, in the structure's order.", "The formation energy is relative to bcc Ta, bcc V and trigonal Se.", "Our list of phases has no other structure of this formula, so none was compared.", "Without a U, r²SCAN can turn an insulating sulfide or selenide with moments into a metal, as r²SCAN did GaV₄S₈ in our tests, though most such metals had no gap in HSE06 either.", "r²SCAN can give a metal moments that are too large, or that the real one lacks, and can choose the wrong order."], "caution": "Some of these results are doubtful; see the notes after them.", "values": {"formation_energy_eV_per_atom": -0.949, "energy_above_hull_meV_per_atom": 36, "cohesive_energy_eV_per_atom": 5.33, "band_gap_eV": 0.0, "states_at_fermi_level_per_eV_per_atom": 0.39, "unenhanced_sommerfeld_coefficient_mJ_per_K2_per_mol_of_atoms": 0.93, "density_g_per_cm3": 8.76, "volume_Å3_per_atom": 19.74, "magnetic_order": "antiferromagnetic", "kind_of_order_is_decided_in_this_method": true, "net_moment_μB_per_formula_unit": 0.0, "formation_energy_with_spin_orbit_eV_per_atom": -0.945, "band_gap_with_spin_orbit_eV": 0.0, "states_at_fermi_level_with_spin_orbit_per_eV_per_atom": 0.38, "dimensions_of_bonding": 3, "is_polar": false, "nearest_neighbours_Å": {"Ta–Se": 2.56, "V–Se": 2.56}, "neighbours": {"Ta": "6 Se at 2.56 to 2.85 Å, 2 Ta at 2.91 Å and 1 V at 3.23 Å [TaSe₆ octahedron, uneven bonds, angles 77 to 111°]", "V": "6 Se (2 at 2.56 and 4 at 2.65 Å) and 2 Ta at 3.23 Å [VSe₆ octahedron, angles 83 to 97°]", "Se1": "1 V at 2.56 Å and 3 Ta (2 at 2.56 and 1 at 2.58 Å)", "Se2": "2 V at 2.65 Å and 3 Ta (2 at 2.71 and 1 at 2.85 Å)"}, "shortest_distances_of_other_pairs_Å": {"V–V": 3.52}, "lowest_mixture_of_other_formulas": [{"formula": "Ta3VSe6", "space_group": "P6_322", "share_of_atoms": 0.833, "formation_energy_eV_per_atom": -1.006, "structure_is_from": "the Materials Project"}, {"formula": "VSe", "space_group": "P6_3/mmc", "share_of_atoms": 0.119, "formation_energy_eV_per_atom": -1.059, "structure_is_from": "the Materials Project"}, {"formula": "Ta3Se", "space_group": "P4/nmm", "share_of_atoms": 0.048, "formation_energy_eV_per_atom": -0.407, "structure_is_from": "our own calculations"}], "energy_above_that_mixture_meV_per_atom": 36}, "structure": {"cell": {"a": 13.854, "b": 3.515, "c": 6.298, "beta": 115.7}, "sites": [["Ta", "4i", 0.2559, 0, 0.3224], ["V", "2a", 0, 0, 0], ["Se", "4i", 0.1022, 0, 0.4499], ["Se", "4i", 0.3612, 0, 0.0208]], "relaxed_in": "r²SCAN", "before_relaxation": {"source": "a calculated one from the Alexandria database", "space_group": "C2/m", "cell": {"a": 13.829, "b": 3.494, "c": 6.341, "beta": 115.55}, "sites": [["Ta", "4i", 0.256, 0, 0.322], ["V", "2a", 0, 0, 0], ["Se", "4i", 0.0998, 0, 0.4456], ["Se", "4i", 0.3621, 0, 0.0241]]}}, "notes_on_the_results": {"notes": ["Through its 6 Se, Ta shares a face with 1 V, edges with 6 Ta, and corners with 6 V. Through its 6 Se, V shares faces with 2 Ta, edges with 2 V, and corners with 12 Ta.", "The relaxed crystal is itself among the listed phases, one built by analogy with a form of Nb₂VSe₄.", "In its magnetic order, a distortion shifts atoms by up to 0.02 Å, which is averaged out in the structure that is given."]}, "run_times": {"relaxation_and_ground_state": ["The learned potential PET-OMat, first guess at the structure, which DFT may not use (7 atoms): 11 s on 4 vCPUs (Intel Xeon).", "r²SCAN single point, 5 runs (7 atoms): from 9 s (64 k-points, spin-polarised) to 27 s (288 k-points, spin-polarised, light settings) on 4 vCPUs (Intel Xeon), summing to 98 s.", "r²SCAN single point, 10 runs (spin-polarised): from 8 s (14 atoms, 120 k-points, light settings) to 70 s (28 atoms, 72 k-points, light settings) on 16 vCPUs, summing to 4.0 min.", "r²SCAN relaxation, 4 runs (spin-polarised): from 22 s (7 atoms, 288 k-points, 7 steps) to 88 s (14 atoms, 336 k-points, 6 steps) on 16 vCPUs (Intel Xeon), summing to 3.0 min.", "r²SCAN single point with band energies (14 atoms, 336 k-points, bands at 454 k-points, spin-polarised): 65 s on 16 vCPUs (AMD EPYC).", "r²SCAN single point with density of states (14 atoms, 64 k-points, 512-point k-mesh for the density of states, spin-polarised): 27 s on 16 vCPUs (Intel Xeon).", "r²SCAN+SOC single point with density of states (14 atoms, 64 k-points, 512-point k-mesh for the density of states): 4.1 min on 16 vCPUs (Intel Xeon).", "Together these used 3.5 vCPU-hours."]}}